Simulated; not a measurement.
{"formula": "ZnSnGe2O6", "space_group": "C2/c", "property": "Mössbauer parameters", "of": {"nucleus": "119Sn"}, "method": {"name": "r²SCAN", "program": "dft", "known_error": "In our tests its isomer shifts missed 27 measured ones by 0.12 mm/s on average, and its splittings were typically a quarter off, and too large for tin(II)."}, "notes": ["The parameters are for atoms at rest. Velocities are for the γ ray of 23.87 keV. The splitting has the sign of eQVzz, for the excited level's tabulated quadrupole moment Q of −132 mb (Stone, IAEA, INDC(NDS)-0833, 2021).", "The isomer shift is against CaSnO₃ or SnO₂, from the density at the nucleus by a straight line that is fitted to the measured shifts of 27 sites. How well it ranks similar crystals hasn't been tested.", "Spin–orbit coupling is left out, which can move the gradients at and beside Sn. In our tests it moved some heavy elements' by next to nothing, and Bi's in Bi₂Se₃ by over half.", "The remaining notes are on the crystal's structure and ground state.", "The gap in r²SCAN is typically 20 to 30% too narrow, by our tests."], "caution": "The crystal's structure or ground state is in some doubt; see the notes after the results.", "structure": {"cell": {"a": 10.975, "b": 10.088, "c": 5.618, "beta": 109.67}, "sites": [["Zn", "4e", 0, 0.2184, 0.25], ["Sn", "4e", 0, 0.6465, 0.25], ["Ge", "8f", 0.2248, 0.0963, 0.7035], ["O", "8f", 0.0856, 0.1956, 0.61], ["O", "8f", 0.1366, 0.3129, 0.1521], ["O", "8f", 0.211, 0.0338, 0.4006]], "relaxed_in": "r²SCAN", "starting_structure": "a calculated one from the Alexandria database"}, "values": {"sites": {"Sn": {"isomer_shift_mm_per_s": 3.06, "quadrupole_splitting_mm_per_s": 1.91, "Vzz_1e21_V_per_m2": -22.3, "asymmetry": 0.45, "Vzz_axis": "along b"}}}, "ground_state": {"method": "r²SCAN", "program": "dft", "energy_above_hull_meV_per_atom": 106, "magnetic_order": "none"}, "notes_on_the_results": {"notes": ["By Löwdin's projections, Sn's valence shell holds 1.68 s and 1.38 p electrons, of which the p orbital along the axis of Vzz holds 0.63 electrons, and the two across it 0.37 each on average. These counts move charge from anions to cations, so they compare only between sites with like neighbours, and to about 0.03 electron. In our tests such counts followed large changes of a gradient, but not always those of about 10%. In a few test crystals an s electron was worth about +3.6 mm/s of shift, and a p electron −0.4.", "The remaining notes are on the crystal's structure and ground state.", "Learned potentials relaxed some other structures of this formula and put them higher, and DFT didn't calculate them, so one may still be lower."]}, "run_times": {"this_property": ["r²SCAN single point with electric field gradients (20 atoms, 120 k-points): 7 s on 16 vCPUs (AMD EPYC).", "r²SCAN single point (20 atoms, 120 k-points): 11 s on 16 vCPUs (AMD EPYC).", "Together these used 4.8 vCPU-minutes."]}}